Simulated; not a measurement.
{"formula": "Fe2Al5", "space_group": "P6_3/mmc", "property": "magnetic moments under pressure", "method": {"name": "r²SCAN, from cells of slightly less and more volume with the shape and atoms relaxed, at 0 K", "program": "dft", "known_error": "In our tests of r²SCAN on three strongly magnetic metals, the net moment's fall with pressure was within 12% of the measured one in two of them, but three times too small in YFe₂, and in 29 crystals whose d ln m/d ln V was 1 or more, another meta-GGA found no magnetic order in half, and typically differed by a factor of two in the rest."}, "notes": ["The remaining notes are on the crystal's structure and ground state.", "r²SCAN puts the magnetic metals Cr, Fe and Co too low in energy beside many of their compounds, so one that has been made can seem unstable, most of all where that element is among its competing phases.", "r²SCAN can give a metal moments that are too large, or that the real one lacks, and can choose the wrong order."], "values": {"log_moment_slope_with_log_volume": 1.92, "hydrostatic_bulk_modulus_GPa": 118}, "structure": {"cell": {"a": 7.599, "c": 7.802}, "sites": [["Fe", "2c", "1/3", "2/3", 0.25], ["Fe", "6h", 0.8792, 0.7584, 0.25], ["Al", "2a", 0, 0, 0], ["Al", "6h", 0.5319, 0.0638, 0.25], ["Al", "12k", 0.1981, 0.3962, 0.0514]], "relaxed_in": "r²SCAN", "starting_structure": "a guess, made by putting other elements into another crystal's structure, and relaxing or resizing it with learned potentials"}, "ground_state": {"method": "r²SCAN", "program": "dft", "energy_above_hull_meV_per_atom": 14, "magnetic_order": "antiferromagnetic"}, "notes_on_the_results": {"notes": ["With 2% less and more volume (steps of 0.02 in ln V), and the shape and atoms relaxed, in the same magnetic order, the pressure changes by +2.47 and −2.26 GPa, which is a bulk modulus of 118 GPa. Each 1% of volume changes a by 0.33% and c by 0.34%.", "The integral of the spin density's size, which is 0.63 μB per atom, changes by −3.84% when squeezed and by +3.84% when stretched, so d ln m/d ln V is 1.92."]}, "run_times": {"this_property": ["r²SCAN relaxation in a fixed cell, 5 runs (28 atoms, 7×7×7 k-mesh, spin-polarised): from 52 s (1 step) to 2.2 min (4 steps) on 16 vCPUs (AMD EPYC), summing to 7.3 min."]}}